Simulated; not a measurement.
{"formula": "Cu6MgOF11", "space_group": "P1", "property": "electric field gradients and quadrupole couplings", "method": {"name": "r²SCAN+U (U = 3 eV on Cu)", "program": "dft", "known_error": "In our tests on 74 crystals, none a known magnet or with a U, 83 quadrupole couplings lay typically 10% from the measured ones, but small ones can be far off, and in four salts with nearly degenerate d orbitals Fe's Mössbauer splittings were mostly 1.6 to 3 times too large."}, "notes": ["The gradients are for atoms at rest. Vzz is the tensor's principal value of largest size. A coupling is the size of eQVzz/h, for the isotope's tabulated quadrupole moment Q (Stone, IAEA, INDC(NDS)-0833, 2021). A site's number counts its element's sites in the structure's order.", "The gradients are those of the magnetic state, whose order, uneven filling of the orbitals or slight distortion can give a site a gradient or an asymmetry that the structure's symmetry forbids. Where it makes a site's atoms differ, the largest is given. An NQR line leaves out the hyperfine field of that order, which would split it.", "The remaining notes are on the crystal's structure and ground state.", "In our tests on five chlorides and bromides, the gap in r²SCAN with a U was up to 1.5 eV too narrow. We have tested no fluoride, whose gap may be several eV too narrow.", "r²SCAN+U can choose the wrong magnetic order, or give one to a crystal that really has none."], "caution": "Some of these results are doubtful; see the notes after them.", "values": {"sites": {"Cu1": {"Vzz_1e21_V_per_m2": -16.2, "asymmetry": 0.33, "Vzz_axis": "at 89° to its shortest bond (to F)", "isotope": "63Cu", "quadrupole_coupling_size_MHz": 86.1, "highest_NQR_line_MHz": 43.8}, "Cu2": {"Vzz_1e21_V_per_m2": -22.6, "asymmetry": 0.12, "Vzz_axis": "at 83° to its shortest bond (to F)", "isotope": "63Cu", "quadrupole_coupling_size_MHz": 120, "highest_NQR_line_MHz": 60.4}, "Cu3": {"Vzz_1e21_V_per_m2": -15.3, "asymmetry": 0.18, "Vzz_axis": "at 85° to its shortest bond (to F)", "isotope": "63Cu", "quadrupole_coupling_size_MHz": 81.5, "highest_NQR_line_MHz": 41.0}, "Cu4": {"Vzz_1e21_V_per_m2": -18.8, "asymmetry": 0.1, "Vzz_axis": "at 82° to its shortest bond (to F)", "isotope": "63Cu", "quadrupole_coupling_size_MHz": 99.8, "highest_NQR_line_MHz": 50.0}, "Cu5": {"Vzz_1e21_V_per_m2": -19.0, "asymmetry": 0.69, "Vzz_axis": "at 89° to its shortest bond (to O)", "isotope": "63Cu", "quadrupole_coupling_size_MHz": 101, "highest_NQR_line_MHz": 54.5}, "Cu6": {"Vzz_1e21_V_per_m2": 4.83, "asymmetry": 0.43, "Vzz_axis": "at 80° to its shortest bond (to F)", "isotope": "63Cu", "quadrupole_coupling_size_MHz": 25.7, "highest_NQR_line_MHz": 13.2}, "Mg": {"Vzz_1e21_V_per_m2": 0.79, "asymmetry": 0.56, "isotope": "25Mg", "quadrupole_coupling_size_MHz": 3.78, "highest_NQR_line_MHz": 1.08}, "O": {"Vzz_1e21_V_per_m2": -1.99, "asymmetry": 1.0, "isotope": "17O", "quadrupole_coupling_size_MHz": 1.23, "highest_NQR_line_MHz": 0.326}, "F1": {"Vzz_1e21_V_per_m2": -11.0, "asymmetry": 0.53}, "F2": {"Vzz_1e21_V_per_m2": 8.24, "asymmetry": 0.4}, "F3": {"Vzz_1e21_V_per_m2": 7.87, "asymmetry": 0.89}, "F4": {"Vzz_1e21_V_per_m2": -7.02, "asymmetry": 1.0}, "F5": {"Vzz_1e21_V_per_m2": 9.37, "asymmetry": 0.24}, "F6": {"Vzz_1e21_V_per_m2": 7.15, "asymmetry": 0.3}, "F7": {"Vzz_1e21_V_per_m2": 8.53, "asymmetry": 0.51}, "F8": {"Vzz_1e21_V_per_m2": 8.0, "asymmetry": 0.73}, "F9": {"Vzz_1e21_V_per_m2": -8.14, "asymmetry": 0.38}, "F10": {"Vzz_1e21_V_per_m2": 10.4, "asymmetry": 0.93}, "F11": {"Vzz_1e21_V_per_m2": 7.72, "asymmetry": 0.28}}}, "structure": {"cell": {"a": 5.157, "b": 5.531, "c": 7.845, "alpha": 93.03, "beta": 85.19, "gamma": 79.3}, "sites": [["Cu", "1a", 0, 0, 0], ["Cu", "1a", 0.0492, 0.3976, 0.697], ["Cu", "1a", 0.0103, 0.6328, 0.2097], ["Cu", "1a", 0.3436, 0.0389, 0.2794], ["Cu", "1a", 0.5137, 0.517, 0.0079], ["Cu", "1a", 0.5897, 0.977, 0.7013], ["Mg", "1a", 0.5662, 0.5072, 0.5082], ["O", "1a", 0.273, 0.8012, 0.1104], ["F", "1a", 0.2064, 0.1011, 0.8065], ["F", "1a", 0.3165, 0.3039, 0.4473], ["F", "1a", 0.2518, 0.3202, 0.1275], ["F", "1a", 0.3514, 0.5442, 0.745], ["F", "1a", 0.3611, 0.8203, 0.4575], ["F", "1a", 0.8274, 0.6456, 0.9341], ["F", "1a", 0.8065, 0.2272, 0.5911], ["F", "1a", 0.7369, 0.467, 0.2714], ["F", "1a", 0.7862, 0.9575, 0.2208], ["F", "1a", 0.6986, 0.1968, 0.925], ["F", "1a", 0.849, 0.6746, 0.5876]], "relaxed_in": "r²SCAN+U (U = 3 eV on Cu)", "starting_structure": "a calculated one from the Materials Project"}, "ground_state": {"method": "r²SCAN+U", "program": "dft", "energy_above_hull_meV_per_atom": 81, "magnetic_order": "antiferromagnetic"}, "notes_on_the_results": {"notes": ["By Löwdin's projections, Cu2's d orbitals hold 9.19 electrons, and dxy + dx²−y² − (dxz + dyz)/2 − dz² is −0.75, with z along the axis of Vzz; Cu4's d orbitals hold 9.19 electrons, and dxy + dx²−y² − (dxz + dyz)/2 − dz² is −0.73, with z along the axis of Vzz; Cu5's d orbitals hold 9.20 electrons, and dxy + dx²−y² − (dxz + dyz)/2 − dz² is −0.69, with z along the axis of Vzz. These counts move charge from anions to cations, so they compare only between sites with like neighbours, and to about 0.03 electron. A positive imbalance makes Vzz more positive, but uneven p orbitals, which aren't counted, often outweigh it.", "Where the asymmetry is near 1, Vzz's sign and axis say little.", "The remaining notes are on the crystal's structure and ground state.", "The crystal's relaxation moved far from the starting structure.", "The electrons with a U may settle in several states, and this is the lowest that a search found in this cell."]}, "run_times": {"this_property": ["r²SCAN+U single point with electric field gradients (38 atoms, 96 k-points, spin-polarised): 3.6 min on 16 vCPUs (AMD EPYC).", "r²SCAN+U single point (38 atoms, 96 k-points, spin-polarised): 2.9 min on 16 vCPUs (AMD EPYC).", "Together these used 1.8 vCPU-hours."]}}